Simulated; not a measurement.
{"formula": "MnSn3Te4", "space_group": "Cmmm", "property": "altermagnetism and spin splitting", "method": {"name": "r²SCAN+rVV10", "program": "dft", "known_error": "Its classing of a given order agreed with a second analysis for all 137 antiferromagnets in our tests, so it is as sure as the calculated order and structure."}, "notes": ["The values leave out spin–orbit coupling.", "The remaining notes are on the crystal's structure and ground state.", "r²SCAN+rVV10 can give a metal moments that are too large, or that the real one lacks, and can choose the wrong order."], "caution": "The crystal's structure or ground state is in some doubt; see the notes after the results.", "structure": {"cell": {"a": 8.782, "b": 12.381, "c": 4.392}, "sites": [["Mn", "2a", 0, 0, 0], ["Sn", "2b", 0.5, 0, 0], ["Sn", "4f", 0.25, 0.25, 0.5], ["Te", "4h", 0.2316, 0, 0.5], ["Te", "4i", 0, 0.239, 0]], "relaxed_in": "r²SCAN+rVV10", "starting_structure": "a calculated one from the Alexandria database"}, "values": {"is_altermagnet": false, "largest_spin_moment_within_a_sphere_μB": 4.48}, "ground_state": {"method": "r²SCAN+rVV10", "program": "dft", "energy_above_hull_meV_per_atom": 37, "magnetic_order": "antiferromagnetic"}, "notes_on_the_results": {"notes": ["In the calculated order, spins are opposed in all of the Mn–Mn pairs at 4.39 Å. The real crystal's pattern can be another.", "It isn't an altermagnet, since a translation takes one spin's atoms to the other's, which makes the two spins' bands the same at every k-point. None of the orders that were searched is one.", "The remaining notes are on the crystal's structure and ground state.", "The ground state's bands, in r²SCAN+rVV10, touch or overlap only slightly, and that functional can close a real gap."]}}